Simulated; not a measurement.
{"series": "The resistivity of foreign atoms on the V site of V3Si", "what_changes": "the foreign element", "about": "These values are gathered from the members' own records, and the series may have further members that aren't given here. A pair of members is compared in the methods that have both. The methods disagree on it if two put it in opposite orders, each by more than any stated margin, and it's otherwise too close to tell if one is within that margin. Signs are counted likewise. A percentage is null where the mean size is within the margin. Agreement between methods doesn't show that they're right.", "quantities": [{"quantity": "the added resistivity in the dilute limit, in µΩ·cm per at.%, as a mean over directions", "methods_and_checks": ["The cold residual resistivity of a lone relaxed defect, by plane-wave PAW DFT, with no spin–orbit coupling. This method passed its lab check on elemental metals. The main method differed from the measured residual resistivities of 67 solutes and vacancies, in 12 elemental metals, by 30% on average, where our limit for passing is 35%. The 6 vacancies were off by a factor of 1.6 on average (5 too high), and the 12 solutes in cobalt by a factor of 1.6 on average (11 too low). The worst was a magnetic solute, too low by a factor of 4.9 in r²SCAN, but within a quarter in three other functionals. The main method differed from 6 less certain values, among them Ru's only two, by a factor of 2.3 on average. We found no measurement for Rh, Ir or a compound."], "members": [{"member": "C bound to a vacancy on the V site"}, {"member": "N bound to a vacancy on the V site"}, {"member": "O bound to a vacancy on the V site"}, {"member": "Cl"}]}]}